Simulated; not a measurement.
{"formula": "SrY2F8", "space_group": "C2/m", "property": "lattice thermal conductivity", "of": {"temperature_K": 300}, "method": {"name": "harmonic phonons by finite displacements in r²SCAN", "program": "Our DFT code for the forces and phonopy 4.13 for the interpolation, with our own scripts for the force constants and sums", "known_error": "In our tests of r²SCAN, 11 of 136 crystals with a measured structure had an imaginary mode, and in 7 crystals whose lowest mode was at 20i to 73i cm⁻¹, VASP's lay within 9 cm⁻¹ of it."}, "notes": ["Wavevectors q are in the reciprocal axes of the conventional cell. After ≡ comes the shortest equivalent one.", "The remaining notes are on the crystal's structure and ground state.", "The gap of a halide in r²SCAN is typically 25 to 35% too narrow, by our tests."], "caution": "Some of these results are doubtful; see the notes after them.", "structure": {"cell": {"a": 6.891, "b": 10.237, "c": 4.203, "beta": 101.83}, "sites": [["Sr", "2a", 0, 0, 0], ["Y", "4h", 0, 0.3219, 0.5], ["F", "4g", 0, 0.2472, 0], ["F", "4i", 0.3794, 0, 0.2063], ["F", "8j", 0.1887, 0.1354, 0.5723]], "relaxed_in": "r²SCAN", "starting_structure": "a calculated one, made by putting other elements into a structure from the Materials Project or the Crystallography Open Database and relaxing it with the learned potential PET-OMat"}, "values": {"conductivity_W_per_m_K": null}, "ground_state": {"method": "r²SCAN", "program": "our DFT code", "energy_above_hull_meV_per_atom": 22, "magnetic_order": "none"}, "notes_on_the_results": {"notes": ["No conductivity was calculated, since the Boltzmann equation needs every phonon to be real.", "There are imaginary modes at 1 of the 9 wavevectors that were calculated. The lowest calculated mode is 50i cm⁻¹ at q = (1, 0, 1/2) ≡ (0, 1, 1/2). It has 86% of its kinetic energy on F and 14% on Sr. F moves furthest. So the crystal would distort at 0 K, unless zero-point motion prevents it. Heat can make such a structure stable, which harmonic phonons can't show."]}, "run_times": {"this_property": ["Our DFT code, r²SCAN single point, 23 runs (11 atoms, 128 k-points): 9 to 19 s each on 4 vCPUs (AMD EPYC), summing to 5.2 min.", "Our DFT code, r²SCAN single point, 102 runs: from 8 s (22 atoms, 64 k-points) to 29 s (44 atoms, 32 k-points) on 16 vCPUs (AMD EPYC), summing to 26 min.", "Our DFT code, r²SCAN DFPT permittivity and Born charges with their ground state (11 atoms, 80 k-points, further k-points of its own for the field's response): 8 s on 16 vCPUs (AMD EPYC).", "phonopy, phonon spectrum and thermal properties from given force constants (11 atoms): 4 s on 4 vCPUs (AMD EPYC).", "phonopy, phonon density of states from given force constants (11 atoms): 3 s on 4 vCPUs (AMD EPYC).", "Together these used 7.4 vCPU-hours."]}}